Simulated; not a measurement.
{"formula": "YMgPd2Ga2", "space_group": "P-3m1", "property": "optical response and colour of a metal", "method": {"name": "r²SCAN", "program": "dft", "known_error": "In our tests on 21 metals, its reflectance near 633 nm missed the measured one by 4 percentage points in the median, but by 19 to 28 in copper, TiN and AuAl₂, and in an earlier test by 38 in VN."}, "notes": ["The spectrum is that of independent particles, without local fields or spin–orbit coupling. The free electrons' damping isn't calculated, but taken as 0.1 eV. The transitions between bands are smeared by 0.1 eV, and their lifetimes, which would smooth peaks and dips, are left out.", "A reflectance is a flat surface's at normal incidence, and the colour is that of its mirror reflection in daylight. They and ε are means over polarisations. The film is free-standing and has that mean ε, and the sunlight is AM1.5G. The sphere is far smaller than the wavelength, and a value for a range is a mean over photon energy. The dip is the lowest clear local minimum from 390 to 750 nm, and its place is only rough.", "The lowest plasmon is taken as the first energy at which ε₁ rises through zero with an ε₂ under 2, or under 5 if that zero is sharp. The strongest peak of energy loss can lie far higher. Over 8 eV ε₁ often grazes zero, so the plasmon can be many eV wide, and another zero could have counted. Its energy hasn't been tested against measurement."], "values": {"unscreened_plasma_energy_of_free_electrons_eV": 6.04, "least_unscreened_plasma_energy_over_polarisations_eV": 5.16, "polarisation_of_plasmon_and_onset": "across c", "lowest_plasmon_eV": 13.57, "interband_onset_eV": null, "reflectance_percent": {"450 nm": 36, "550 nm": 64, "633 nm": 77, "650 nm": 77}, "permittivity_at_633_nm": {"ε1": -12, "ε2": 9.8}, "dip_in_reflectance": {"wavelength_nm": 430, "reflectance_percent": 35}, "interband_ε2": {"0.5 eV": 40, "0.75 eV": 40, "1 eV": 33, "1.25 eV": 22, "1.5 eV": 15, "2 eV": 8.4, "3 eV": 6.6, "5 eV": 6.8}, "plasmonic_quality_−ε1/ε2_at_633_nm": 1.2, "colour_CIELAB": {"L*": 84, "a*": 4, "b*": 27, "C*": 28}, "sunlight_absorbed_by_an_opaque_piece_percent": 31, "daylight_through_a_10_nm_film_percent": 47, "width_of_hyperbolic_range_eV": 0.0, "absorption_of_a_small_sphere_in_water_um2_per_um3": {"400 to 700 nm": 31, "700 to 1350 nm": 3.5}, "mean_interband_ε2_from_800_to_2500_nm": 30}, "structure": {"cell": {"a": 4.364, "c": 6.658}, "sites": [["Y", "1a", 0, 0, 0], ["Mg", "1b", 0, 0, 0.5], ["Pd", "2d", "1/3", "2/3", 0.3005], ["Ga", "2d", "1/3", "2/3", 0.7169]], "relaxed_in": "r²SCAN", "starting_structure": "a calculated one from the Alexandria database"}, "ground_state": {"method": "r²SCAN", "program": "dft", "energy_above_hull_meV_per_atom": 39, "magnetic_order": "none"}, "notes_on_the_results": {"notes": ["The free electrons' plasma energy is 6.04 eV (6.4 across c and 5.2 along c). The plasmon is given for light polarised across c, where the crystal conducts best. That polarisation's ε₁ first rises through zero at 2.63 eV, but with an ε₂ of 4.6 that is too damped to count as a plasmon. With such a loss a zero counts only if its width is under a fifth of its energy, and this one's width is 0.92 eV. The lowest zero that is sharp, or has little loss, is the plasmon at 13.57 eV.", "Up to 8 eV, the mean ε₂ of the transitions between bands has a local peak of 8.9 at 4.1 eV. For light polarised across c, the ε₂ of the transitions between bands is already over 1 at 0.3 eV, the lowest energy that is looked at, so no onset is given. A clear window, in which it stays under 1 just above the plasmon, is looked for only where the plasmon lies under 5 eV.", "At 633 nm, depending on the polarisation, it reflects 80% across c and 70% along c, a contrast of 10 points.", "Between 0.5 and 5 eV, a small sphere of it in water absorbs with its most prominent peak at 2.34 eV, where its cross-section for each volume is 49 μm² per μm³ and ε is −3.3 + 3.9i for the polarisation that absorbs most. By 5 eV that cross-section has risen further, to 72. The sphere's plasmon needs ε₁ near −3.5 and a small ε₂.", "From 2.64 eV to 3.81 eV, ε₁ is negative for one polarisation and positive for another, and that is the widest of several such stretches. But to count as hyperbolic it has to be larger in size than ε₂ in both, and no such range is 0.05 eV wide. Within that stretch it comes nearest at 2.95 eV, where ε is 3.2 + 6.3i across c and −3.4 + 6.5i along c."]}, "run_times": {"this_property": ["r²SCAN single point with independent-particle optics (6 atoms, 700 k-points, 91 bands, k·p interpolation between the k-points): 71 s on 4 vCPUs (AMD EPYC)."]}}